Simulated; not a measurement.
{"formula": "Sr2MgH6", "space_group": "P-3m1", "property": "point defect", "of": {"defect": "Li on Sr's site"}, "method": {"name": "HSE06 supercell at one k-point, with the atoms held where r²SCAN left them after a search in PBEsol, and corrected for its size", "program": "VASP 6.6.1, with our DFT code for the band gap and the permittivities, and pydefect 0.10.1 for the correction"}, "notes": ["Charges from +1 to −1 were calculated, in a supercell of 54 atoms whose images lie 9.5 Å apart. There, at one mean-value k-point, away from Γ, VASP relaxed nine defect structures with PBEsol, and then, with r²SCAN, the best at each charge that the defect held. A relaxation stops, often at its first step in the second functional, once it is predicted to gain under 4 meV more in the first or 8 meV in the second, and that gain is counted. One that runs out of steps may have up to 50 meV left. The size correction (after Kumagai and Oba) uses a static permittivity of 11.9 to 17.2 by axis.", "This Li has no valence electron left to give once the defect's charge is −1, so at +1 the further holes are on the host's atoms. Only the nearest neighbours are listed, so longer bonds may be left out.", "The remaining notes are on the crystal's structure and ground state.", "The gap in r²SCAN is typically 20 to 30% too narrow, by our tests."], "caution": "Some of these results are doubtful; see the notes after them.", "structure": {"cell": {"a": 5.471, "c": 4.187}, "sites": [["Sr", "2d", "1/3", "2/3", 0.2636], ["Mg", "1a", 0, 0, 0], ["H", "6i", 0.1767, 0.8233, 0.7652]], "relaxed_in": "r²SCAN", "starting_structure": "a calculated one from the Materials Project"}, "values": {"host_band_gap_eV": 3.72, "stable_charges": [1, -1], "transition_levels": [{"charges": "+1/-1", "above_valence_band_eV": 1.38, "below_conduction_band_eV": 2.34}]}, "ground_state": {"method": "r²SCAN", "program": "our DFT code", "energy_above_hull_meV_per_atom": 5, "magnetic_order": "none"}, "notes_on_the_results": {"notes": ["VASP then ran HSE06 on four of the defect's structures and on the perfect cell, with the atoms held. Those are the states that were stable in r²SCAN or might become so, and the hybrid hasn't tested any other charge. The valence-band top is the perfect cell's highest level, moved by r²SCAN's step from its k-point to the true top, and the gap of 3.7 eV is HSE06's by our DFT code.", "As the Fermi level rises through the gap, the defect's charge goes from +1 to −1. (+1/−1) lies 1.38 eV above the valence-band top and 2.34 eV below the conduction-band bottom. It takes more than one electron at once (negative U), and there the charge 0 lies 1.01 eV higher.", "Counting from the valence-band top, the study from r²SCAN's energies, in the same gap, has (+1/−1) at 1.32 eV.", "At a charge of −1, it has 6 H at 1.89 to 2.84 Å, where Sr had 12 H at 2.56 to 2.74 Å (of which 6 H are now 3.08 to 3.44 Å away), and lies 0.9 Å off the site. At a charge of +1, it has 7 H at 1.98 to 2.71 Å, where Sr had 12 H at 2.56 to 2.74 Å (of which 5 H are now 2.95 to 3.27 Å away), and lies 0.6 Å off the site, and 4 H atoms have moved 0.9 to 1.1 Å off their sites, and two H have formed a bond of 0.80 Å.", "At a charge of +1, HSE06 leaves a force of 1.1 eV/Å, net of any in the perfect cell, on an atom, so that state might gain up to some tenths of an eV by relaxing.", "HSE06 often makes so wide a gap too narrow, by a few tenths of an eV or, in the widest, by over 2 eV, so levels may lie further from one edge or both than is given, and one just inside the true gap may be missed."], "on_the_method": {"known_error": "Only two deep acceptors' levels were checked, which were 0.06 and 0.13 eV deeper than measured."}}, "run_times": {"this_property": ["Our DFT code, r²SCAN single point (9 atoms, 150 k-points): 7 s on 4 vCPUs (Intel Xeon).", "Our DFT code, HSE06 single point with band energies (9 atoms, 60 k-points, bands at 2 k-points): 7 s on 16 vCPUs (Intel Xeon).", "Our DFT code, r²SCAN single point with band energies (9 atoms, 189 k-points, bands at 4 k-points): 6 s on 4 vCPUs (Intel Xeon).", "Our DFT code, r²SCAN DFPT Γ-point phonons, permittivity and Born charges with their ground state (9 atoms, 150 k-points, further k-points of its own for the field's response): 10 s on 16 vCPUs (AMD EPYC).", "pydefect, finite-size charge corrections, 20 runs: 2 to 3 s each on 4 vCPUs, summing to 53 s.", "Its runs, timed or not, include those on the perfect crystal, and the semilocal search for the defect's structures."]}}